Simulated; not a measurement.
{"step": "CH3NH2* → CH3* + NH2*", "face": "tetragonal WSi₂(112)", "about": "Part of a network of reactions for the thermal atomic layer deposition of WSi2 on itself. The slab was cut from the crystal at rev-vdW-DF2's lattice (a = 3.226, c = 7.858 Å), and is 8.4 Å thick, with its lowest 57% of atoms held and Si outermost. In rev-vdW-DF2 it had the lowest surface energy of 19 endings of 9 low-index faces that aren't polar, each in its smallest cell, at chemical potentials midway between those of the film's equilibria with its two neighbouring solids. In rev-vdW-DF2's tests of this slab with Cl, CO and an adatom, a finer k-mesh than the energies' moved an energy of adsorption by up to 0.005 eV (0.3%), a wider cell (where the site was the same) by 0.04 eV (2.4%), and more held layers by 0.09 eV (5.5%), where the percentages are of those energies' mean size. Its outer atoms shift off their symmetric places, in patterns that lie within 0.02 eV a cell of one another. The film is taken to be this form of the crystal, though it may grow in another, or be amorphous.", "method": "Plane-wave PAW DFT in our DFT code. rev-vdW-DF2 made the structures and vibrations, from starts that learned potentials proposed, and r²SCAN+rVV10, optB88-vdW and RPBE are single points on those structures. optB88-vdW is close kin to rev-vdW-DF2, so their agreement shows little, and RPBE has no dispersion, so it binds large fragments too weakly. A star marks what is adsorbed. Each fragment is alone in its cell on a clean face, where a film that grows is crowded and rough. Energies are electronic, with no zero-point energy unless they say so. The slab is W24Si60, with its lowest 48 atoms held, in a cell of 1.24 nm² by 25 Å, with a dipole correction. Its k-mesh is 2×2 shifted for structures and 3×3 for energies, which are extrapolated from a Gaussian smearing of 0.2 eV. Each energy had a search for lower electronic states. rev-vdW-DF2's also tested for a magnet, and the other methods have spin only where it found one. Wavenumbers are with the slab held still, so by the reduced mass the stretch of a bond to one of its atoms is too low, by up to about half where that atom is much the lighter. Reactants and products are each at their lowest found, and apart, from runs that aren't among those timed here. Free molecules and solids were relaxed in rev-vdW-DF2 too, in cells and meshes of their own, and each method has one cutoff for them and the slab. Atoms count as bonded within 1.22 times the sum of their covalent radii plus 0.1 Å, and hollows of different stacking aren't told apart.", "search": "The learned potential PET-MAD began 18 scans and 40 guesses with the bonds half made, and refined the lowest, which it also tried at 24 other places. Another learned potential climbed from 32 copies of the lowest tops. DFT tried 4 of the lowest paths, and a lower one may exist. Moves between sites and conformers are taken to be faster than the step. One calculator jumped between all these structures, which is the likely cause of any warning on its trajectory's energy.", "known_errors": ["Against 15 barriers of small molecules on Ru, Rh, Ir and NiAl, derived from measurements (three are those of functionals that match molecular beams, one of them RPBE), the mean absolute error was 0.41 eV (46% of the mean size) in rev-vdW-DF2, 0.50 (55%) in r²SCAN+rVV10, 0.35 (39%) in optB88-vdW and 0.16 (18%) in RPBE. On average rev-vdW-DF2 put the 7 from the gas 0.56 eV (77%) too low, the 5 splittings on the surface 0.29 eV (31%) too low and the 3 recombinations 0.28 eV (22%) too high. In rev-vdW-DF2, 29 differences between them of over 0.2 eV (0.87 on average) were 58% off, and 86% had the right sign. So rev-vdW-DF2 missed our pass mark (0.2 eV and 25%, with differences under 50% off and 85% right in sign). RPBE met it. Trends between faces are barely tested. No measured case had a halogen, a precursor or a large ligand, or was on Mo or a silicide.", "A random 162 steps were searched again on PET-MAD alone, about three times as hard and from another seed. In rev-vdW-DF2 its top was over 0.1 eV lower (about 14% of a typical barrier) in 24, and that much higher in 11. Only 10 of the lower ones were converged saddles that lead to the products, and those were at most 0.5 eV lower.", "As a test of the program alone, VASP made r²SCAN+rVV10 single points on the same structures for 1099 steps of smaller fragments without spin. Its barriers differed from our DFT code's by a mean 0.004 eV (0.6% of their mean size), and by at most 0.03."], "outcome": "The top is a saddle that was converged on DFT's forces, with a negative curvature along its mode. DFT relaxations from its two sides gave the structures before and after it. Those could stop at 0.05 eV/Å, so either may be a shelf and no true minimum.", "top_above_the_reactants_eV": {"rev-vdW-DF2": 1.58, "r²SCAN+rVV10": 1.74, "optB88-vdW": 1.53, "RPBE": 1.66, "range": "0.21 eV, 13% of their mean size (0.21 eV without RPBE)"}, "top_above_the_free_molecule_eV": {"rev-vdW-DF2": 0.3, "r²SCAN+rVV10": 0.29, "optB88-vdW": 0.26, "RPBE": 0.91, "range": "0.65 eV, 148% of their mean size (0.04 eV without RPBE)", "signs": "agree"}, "reaction_energy_eV": {"rev-vdW-DF2": -1.26, "r²SCAN+rVV10": -1.39, "optB88-vdW": -1.33, "RPBE": -1.34, "range": "0.13 eV, 10% of their mean size (0.13 eV without RPBE)", "signs": "agree"}, "rates": {"about": "By transition-state theory, at kT/h over the highest in free energy of the top and the two sides, with no tunnelling, diffusion or count of equivalent paths. Where two fragments meet, a constant is per site, and is to be multiplied by both coverages. The adsorbate's atoms vibrate harmonically on a rigid slab, with imaginary modes and those under 50 cm⁻¹ raised to that, which understates the entropy of what is loosely bound.", "°C": [200, 300, 400], "forward": {"rev-vdW-DF2_zero_point_change_to_the_top_eV": -0.15, "rev-vdW-DF2_prefactor_over_the_top_at_300_°C_per_s": "2.8e+12", "log10_rate_constant_per_s": {"rev-vdW-DF2": [-2.9, -0.1, 1.8], "r²SCAN+rVV10": [-4.6, -1.5, 0.6], "optB88-vdW": [-2.3, 0.4, 2.2], "RPBE": [-3.7, -0.8, 1.2], "range": [2.3, 1.9, 1.6], "range_without_RPBE": [2.3, 1.9, 1.6]}}, "backward": {"rev-vdW-DF2_zero_point_change_to_the_top_eV": 0.01, "rev-vdW-DF2_prefactor_over_the_top_at_300_°C_per_s": "9.4e+11", "log10_rate_constant_per_s": {"rev-vdW-DF2": [-18.4, -13.1, -9.4], "r²SCAN+rVV10": [-21.5, -15.7, -11.6], "optB88-vdW": [-18.6, -13.3, -9.5], "RPBE": [-20.1, -14.5, -10.6], "range": [3.1, 2.6, 2.2], "range_without_RPBE": [3.1, 2.6, 2.2]}}, "from_the_gas": {"about": "Of an ideal gas that is trapped at every collision, and then either leaves or takes this step, on 15 sites a nm².", "collisions_per_site_and_s_at_10_Pa": [14000.0, 13000.0, 12000.0], "log10_chance_per_collision": {"rev-vdW-DF2": [-6.9, -6.3, -5.8], "r²SCAN+rVV10": [-6.8, -6.2, -5.7], "optB88-vdW": [-6.5, -5.9, -5.5], "RPBE": [-13.4, -11.7, -10.4], "range": [6.9, 5.8, 4.9], "range_without_RPBE": [0.4, 0.4, 0.3]}}}, "in_rev-vdW-DF2": {"apart": {"CH3NH2*": "N to 1 Si", "CH3*": "C to 1 Si", "NH2*": "N to 1 Si"}, "along_the_path": {"before": {"eV_against_the_top_on_the_structures_mesh": -1.56, "parting_C1–N5_Å": 1.49, "bonded": "N to 1 Si"}, "top": {"eV_against_the_top_on_the_structures_mesh": 0.0, "parting_C1–N5_Å": 2.18, "bonded": "N to 1 Si"}, "after": {"eV_against_the_top_on_the_structures_mesh": -2.81, "parting_C1–N5_Å": 4.36, "bonded": "C to 1 Si; N to 1 Si"}}, "at_the_top": {"bonds_to_the_slab_Å": {"N5–Si(s)": [1.82]}, "own_bonds_Å": {"C1–H2": 1.08, "C1–H3": 1.08, "C1–H4": 1.09, "N5–H6": 1.02, "N5–H7": 1.02}, "bader_charge_e": -0.42, "bader_charges_e": {"C1": -0.06, "H2": 0.06, "H3": 0.08, "H4": 0.05, "N5": -1.3, "H6": 0.38, "H7": 0.38}, "work_function_eV": {"clean": 4.63, "with_it": 3.91}, "largest_move_of_a_slab_atom_Å": 0.16, "wavenumbers_cm-1": "487i 110 145 172 214 325 485 509 653 726 805 826 867 1319 1372 1497 3002 3166 3227 3352 3458", "structure_Å": "C1 0.00 0.00 2.15; H2 -0.83 -0.67 1.96; H3 0.55 0.49 1.35; H4 0.13 0.38 3.16; N5 1.36 -1.68 1.87; H6 2.21 -1.38 2.37; H7 0.92 -2.46 2.38; Si(s) 1.57 -1.88 0.08"}}, "notes": ["No barrier was sought between the gas and its adsorbed state."], "run_times": ["a search for a fragment's poses with the learned potential PET-MAD (91 atoms): 244 s on 16 vCPUs (Intel Xeon).", "a search for a step's saddles with the learned potential PET-MAD (91 atoms): 1,084 s on 16 vCPUs (AMD EPYC).", "rev-vdW-DF2 search for a saddle and its ends in our DFT code, with the learned potential PET-MAD choosing the steps, 2 runs (91 atoms): 575 to 2,561 s each on 16 vCPUs (Intel Xeon).", "rev-vdW-DF2 relaxation of a slab in our DFT code (84 atoms): 26 s on 16 vCPUs (AMD EPYC).", "rev-vdW-DF2 single point on a slab in our DFT code, with a search for lower electronic states, 3 runs (84 to 91 atoms): 16 to 321 s each on 16 vCPUs (AMD EPYC, Intel Xeon).", "r²SCAN+rVV10 single point on a slab in our DFT code, with a search for lower electronic states, 2 runs (84 to 91 atoms): 82 to 251 s each on 16 vCPUs (AMD EPYC, Intel Xeon).", "optB88-vdW single point on a slab in our DFT code, with a search for lower electronic states, 2 runs (84 to 91 atoms): 29 to 62 s each on 16 vCPUs (AMD EPYC, Intel Xeon).", "RPBE single point on a slab in our DFT code, with a search for lower electronic states, 2 runs (84 to 91 atoms): 19 to 68 s each on 16 vCPUs (AMD EPYC, Intel Xeon).", "searches for saddles and their ends with a learned potential, and not DFT (91 atoms): 35 s on one shared H100.", "rev-vdW-DF2 force constants of an adsorbate by finite differences in our DFT code, 2 runs (91 atoms): 369 to 418 s each on 16 vCPUs (AMD EPYC)."]}